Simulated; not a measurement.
{"material": "amorphous Ta₀.₉Zr₀.₁O₂.₄₅ on GaN", "family": "amorphous insulators on GaN and silicon carbide", "design": {"channel": "GaN", "host": "Ta", "guest": "Zr", "share": 0.1, "nitrogen": 0}, "what": "one periodic stack of amorphous Ta₀.₉Zr₀.₁O₂.₄₅ and GaN(0001), with two interfaces", "formula": "Ga120Ta26Zr3H18N120O80", "method": "Quenched from the melt with the learned potential PET-MAD, and partly relaxed in r²SCAN with the channel's inner planes held. The barriers use this stack's line-up, HSE06 edges for the channel, and dielectric-dependent PBE0 edges for the vibrating glass. The channel is two mirrored halves, whose backs are capped with hydrogen and face each other across a gap.", "check_against_measurements": {"summary": "Barriers for holes were compared with 18 photoemission values from three groups, mostly of simple oxides on GaN. A change of insulator within one group's values was 0.63 eV off, against 1.03 eV for predicting no change, but among the metal oxides alone it was hardly better than predicting no change. Barriers for electrons failed the same check (1.6 eV off, no better than no change), and oxynitrides, the interface's own dipole and the other properties are unchecked.", "properties": {"barrier for holes": {"bar": "missed, with an error in a change of 0.63 eV, where 0.5 was allowed and predicting no change gives 1.03", "least_change_taken_as_resolved": "0.65 eV"}}, "failed": {"barrier for electrons": "an error in a change of 1.63 eV, against a bar of 0.50 and 1.60 for predicting no change"}}, "known_limit": "Against 12 measured cases on GaN and SiC, ten of this method's conduction edges were within about 0.8 eV, as often high as low. MgO's was about 3 eV too low, and that of an oxide of Al and Ti 1.5 eV too high. So a change in the barrier for electrons between insulators was no better than predicting none.", "caveats": ["By our own rule, a cell is partly crystallised if its cations' strongest Bragg peak is over half a perfect crystal's. Glassy ones have 0.15 to 0.4 of it, and some lie between.", "The hybrid's gaps of these glasses can miss those of real films by about 2 eV either way. Silica's is 9.9 eV against a measured 8.9 (Afanas'ev and Stesmans, 2000), and MgO's barriers on GaN are 2.3 eV for holes and 0.1 for electrons, against a measured 1.2 and 2.8 (Supardan and colleagues, 2019)."], "against_photoemission": "This very pair wasn't compared. In the check's Ta₂O₅ on GaN, the insulator's conduction edge over the channel's valence edge is 0.78 eV above one group's measured value, and the barrier for holes is 0.44 eV above one group's measured value. This design may miss by another amount.", "quench_ps": 13.8, "partly_crystallised": false, "strongest_bragg_peak_of_the_cations": 0.271, "barriers_ev": {"electrons": 1.303, "holes": 1.168}, "r2scan_gap_at_one_k_point_ev": 2.121, "largest_force_left_ev_angstrom": 0.123, "structure_from_learned_potential": {"lattice_angstrom": [[9.567, 5.524, 0.0], [-9.567, 5.524, 0.0], [0.0, 0.0, 46.528]], "sites_fractional": [["Ga", 0.0033, 0.5026, 0.6014], ["Ga", 0.1697, 0.8357, 0.6022], ["Ga", 0.001, 0.9995, 0.6023], ["Ga", 0.1682, 0.3358, 0.604], ["Ga", 0.3359, 0.6689, 0.602], ["Ga", 0.3367, 0.1693, 0.603], ["Ga", 0.5041, 0.5023, 0.6062], ["Ga", 0.6685, 0.8364, 0.6027], ["Ga", 0.5002, 0.9994, 0.6029], ["Ga", 0.6697, 0.3348, 0.6022], ["Ga", 0.836, 0.6662, 0.6023], ["Ga", 0.8383, 0.1697, 0.6045], ["N", 0.1696, 0.6697, 0.5885], ["N", 0.3351, 0.0015, 0.5886], ["N", 0.1682, 0.1685, 0.59], ["N", 0.337, 0.5011, 0.5903], ["N", 0.5015, 0.8346, 0.5883], ["N", 0.5031, 0.3367, 0.5897], ["N", 0.6697, 0.6689, 0.5902], ["N", 0.8357, 0.0027, 0.5895], ["N", 0.669, 0.1656, 0.5901], ["N", 0.8362, 0.5017, 0.5881], ["N", 0.0022, 0.8331, 0.5885], ["N", 0.0023, 0.3352, 0.5889], ["Ga", 0.1671, 0.6673, 0.5469], ["Ga", 0.3336, 0.0001, 0.5471], ["Ga", 0.167, 0.1671, 0.5477], ["Ga", 0.3342, 0.4999, 0.548], ["Ga", 0.5001, 0.8336, 0.547], ["Ga", 0.5005, 0.3343, 0.5478], ["Ga", 0.6666, 0.6665, 0.5479], ["Ga", 0.8335, 0.0005, 0.5476], ["Ga", 0.6673, 0.1663, 0.5478], ["Ga", 0.8338, 0.5004, 0.5468], ["Ga", 0.0003, 0.833, 0.547], ["Ga", 0.0002, 0.3332, 0.5474], ["N", 0.0, 0.5, 0.5335], ["N", 0.1667, 0.8333, 0.5335], ["N", 0.0, 0.0, 0.5335], ["N", 0.1667, 0.3333, 0.5335], ["N", 0.3333, 0.6667, 0.5335], ["N", 0.3333, 0.1667, 0.5335], ["N", 0.5, 0.5, 0.5335], ["N", 0.6667, 0.8333, 0.5335], ["N", 0.5, 0.0, 0.5335], ["N", 0.6667, 0.3333, 0.5335], ["N", 0.8333, 0.6667, 0.5335], ["N", 0.8333, 0.1667, 0.5335], ["Ga", 0.0, 0.5, 0.4914], ["Ga", 0.1667, 0.8333, 0.4914], ["Ga", 0.0, 0.0, 0.4914], ["Ga", 0.1667, 0.3333, 0.4914], ["Ga", 0.3333, 0.6667, 0.4914], ["Ga", 0.3333, 0.1667, 0.4914], ["Ga", 0.5, 0.5, 0.4914], ["Ga", 0.6667, 0.8333, 0.4914], ["Ga", 0.5, 0.0, 0.4914], ["Ga", 0.6667, 0.3333, 0.4914], ["Ga", 0.8333, 0.6667, 0.4914], ["Ga", 0.8333, 0.1667, 0.4914], ["N", 0.1667, 0.6667, 0.4776], ["N", 0.3333, 1.0, 0.4776], ["N", 0.1667, 0.1667, 0.4776], ["N", 0.3333, 0.5, 0.4776], ["N", 0.5, 0.8333, 0.4776], ["N", 0.5, 0.3333, 0.4776], ["N", 0.6667, 0.6667, 0.4776], ["N", 0.8333, 1.0, 0.4776], ["N", 0.6667, 0.1667, 0.4776], ["N", 0.8333, 0.5, 0.4776], ["N", 0.0, 0.8333, 0.4776], ["N", 1.0, 0.3333, 0.4776], ["Ga", 0.1667, 0.6667, 0.4356], ["Ga", 0.3333, 1.0, 0.4356], ["Ga", 0.1667, 0.1667, 0.4356], ["Ga", 0.3333, 0.5, 0.4356], ["Ga", 0.5, 0.8333, 0.4356], ["Ga", 0.5, 0.3333, 0.4356], ["Ga", 0.6667, 0.6667, 0.4356], ["Ga", 0.8333, 1.0, 0.4356], ["Ga", 0.6667, 0.1667, 0.4356], ["Ga", 0.8333, 0.5, 0.4356], ["Ga", 0.0, 0.8333, 0.4356], ["Ga", 1.0, 0.3333, 0.4356], ["N", 0.0, 0.5, 0.4218], ["N", 0.1667, 0.8333, 0.4218], ["N", 0.0, 0.0, 0.4218], ["N", 0.1667, 0.3333, 0.4218], ["N", 0.3333, 0.6667, 0.4218], ["N", 0.3333, 0.1667, 0.4218], ["N", 0.5, 0.5, 0.4218], ["N", 0.6667, 0.8333, 0.4218], ["N", 0.5, 0.0, 0.4218], ["N", 0.6667, 0.3333, 0.4218], ["N", 0.8333, 0.6667, 0.4218], ["N", 0.8333, 0.1667, 0.4218], ["Ga", 0.0, 0.5, 0.3797], ["Ga", 0.1667, 0.8333, 0.3797], ["Ga", 0.0, 0.0, 0.3797], ["Ga", 0.1667, 0.3333, 0.3797], ["Ga", 0.3333, 0.6667, 0.3797], ["Ga", 0.3333, 0.1667, 0.3797], ["Ga", 0.5, 0.5, 0.3797], ["Ga", 0.6667, 0.8333, 0.3797], ["Ga", 0.5, 0.0, 0.3797], ["Ga", 0.6667, 0.3333, 0.3797], ["Ga", 0.8333, 0.6667, 0.3797], ["Ga", 0.8333, 0.1667, 0.3797], ["N", 0.1667, 0.6667, 0.366], ["N", 0.3333, 1.0, 0.366], ["N", 0.1667, 0.1667, 0.366], ["N", 0.3333, 0.5, 0.366], ["N", 0.5, 0.8333, 0.366], ["N", 0.5, 0.3333, 0.366], ["N", 0.6667, 0.6667, 0.366], ["N", 0.8333, 1.0, 0.366], ["N", 0.6667, 0.1667, 0.366], ["N", 0.8333, 0.5, 0.366], ["N", 0.0, 0.8333, 0.366], ["N", 1.0, 0.3333, 0.366], ["H", 0.3333, 1.0, 0.3441], ["H", 0.1667, 0.1667, 0.3441], ["H", 0.3333, 0.5, 0.3441], ["H", 0.5, 0.8333, 0.3441], ["H", 0.6667, 0.6667, 0.3441], ["H", 0.6667, 0.1667, 0.3441], ["H", 0.8333, 0.5, 0.3441], ["H", 0.0, 0.8333, 0.3441], ["H", 1.0, 0.3333, 0.3441], ["Ga", 0.0016, 0.5013, 0.9994], ["Ga", 0.168, 0.8393, 0.0009], ["Ga", 0.002, 0.0034, 0.9999], ["Ga", 0.1667, 0.3344, 0.9997], ["Ga", 0.3346, 0.6691, 0.0071], ["Ga", 0.3345, 0.1697, 0.0001], ["Ga", 0.5032, 0.5002, 0.0006], ["Ga", 0.6729, 0.8381, 0.9986], ["Ga", 0.5022, 0.0059, 0.9998], ["Ga", 0.6652, 0.3356, 0.0024], ["Ga", 0.8356, 0.6719, 0.9991], ["Ga", 0.8334, 0.1706, 0.9983], ["N", 0.1674, 0.6702, 0.0137], ["N", 0.3366, 0.0039, 0.0142], ["N", 0.1671, 0.1699, 0.0141], ["N", 0.3345, 0.5017, 0.014], ["N", 0.5035, 0.8369, 0.0126], ["N", 0.4988, 0.3341, 0.0152], ["N", 0.6668, 0.6689, 0.0134], ["N", 0.8358, 0.0062, 0.0133], ["N", 0.6691, 0.1693, 0.0147], ["N", 0.8364, 0.5045, 0.0129], ["N", 0.0006, 0.8359, 0.0145], ["N", 0.0014, 0.3354, 0.0131], ["Ga", 0.165, 0.6671, 0.0564], ["Ga", 0.3342, 0.0011, 0.0558], ["Ga", 0.1665, 0.1666, 0.0557], ["Ga", 0.3334, 0.4982, 0.0565], ["Ga", 0.5029, 0.836, 0.056], ["Ga", 0.4994, 0.3328, 0.0564], ["Ga", 0.6671, 0.6672, 0.0554], ["Ga", 0.8343, 0.0016, 0.0552], ["Ga", 0.6677, 0.167, 0.0559], ["Ga", 0.8339, 0.5012, 0.0554], ["Ga", 0.9996, 0.8338, 0.0559], ["Ga", 0.9997, 0.3328, 0.0552], ["N", 0.0, 0.5, 0.0696], ["N", 0.1667, 0.8333, 0.0696], ["N", 0.0, 0.0, 0.0696], ["N", 0.1667, 0.3333, 0.0696], ["N", 0.3333, 0.6667, 0.0696], ["N", 0.3333, 0.1667, 0.0696], ["N", 0.5, 0.5, 0.0696], ["N", 0.6667, 0.8333, 0.0696], ["N", 0.5, 0.0, 0.0696], ["N", 0.6667, 0.3333, 0.0696], ["N", 0.8333, 0.6667, 0.0696], ["N", 0.8333, 0.1667, 0.0696], ["Ga", 0.0, 0.5, 0.1116], ["Ga", 0.1667, 0.8333, 0.1116], ["Ga", 0.0, 0.0, 0.1116], ["Ga", 0.1667, 0.3333, 0.1116], ["Ga", 0.3333, 0.6667, 0.1116], ["Ga", 0.3333, 0.1667, 0.1116], ["Ga", 0.5, 0.5, 0.1116], ["Ga", 0.6667, 0.8333, 0.1116], ["Ga", 0.5, 0.0, 0.1116], ["Ga", 0.6667, 0.3333, 0.1116], ["Ga", 0.8333, 0.6667, 0.1116], ["Ga", 0.8333, 0.1667, 0.1116], ["N", 0.1667, 0.6667, 0.1254], ["N", 0.3333, 1.0, 0.1254], ["N", 0.1667, 0.1667, 0.1254], ["N", 0.3333, 0.5, 0.1254], ["N", 0.5, 0.8333, 0.1254], ["N", 0.5, 0.3333, 0.1254], ["N", 0.6667, 0.6667, 0.1254], ["N", 0.8333, 1.0, 0.1254], ["N", 0.6667, 0.1667, 0.1254], ["N", 0.8333, 0.5, 0.1254], ["N", 0.0, 0.8333, 0.1254], ["N", 1.0, 0.3333, 0.1254], ["Ga", 0.1667, 0.6667, 0.1675], ["Ga", 0.3333, 1.0, 0.1675], ["Ga", 0.1667, 0.1667, 0.1675], ["Ga", 0.3333, 0.5, 0.1675], ["Ga", 0.5, 0.8333, 0.1675], ["Ga", 0.5, 0.3333, 0.1675], ["Ga", 0.6667, 0.6667, 0.1675], ["Ga", 0.8333, 1.0, 0.1675], ["Ga", 0.6667, 0.1667, 0.1675], ["Ga", 0.8333, 0.5, 0.1675], ["Ga", 0.0, 0.8333, 0.1675], ["Ga", 1.0, 0.3333, 0.1675], ["N", 0.0, 0.5, 0.1812], ["N", 0.1667, 0.8333, 0.1812], ["N", 0.0, 0.0, 0.1812], ["N", 0.1667, 0.3333, 0.1812], ["N", 0.3333, 0.6667, 0.1812], ["N", 0.3333, 0.1667, 0.1812], ["N", 0.5, 0.5, 0.1812], ["N", 0.6667, 0.8333, 0.1812], ["N", 0.5, 0.0, 0.1812], ["N", 0.6667, 0.3333, 0.1812], ["N", 0.8333, 0.6667, 0.1812], ["N", 0.8333, 0.1667, 0.1812], ["Ga", 0.0, 0.5, 0.2233], ["Ga", 0.1667, 0.8333, 0.2233], ["Ga", 0.0, 0.0, 0.2233], ["Ga", 0.1667, 0.3333, 0.2233], ["Ga", 0.3333, 0.6667, 0.2233], ["Ga", 0.3333, 0.1667, 0.2233], ["Ga", 0.5, 0.5, 0.2233], ["Ga", 0.6667, 0.8333, 0.2233], ["Ga", 0.5, 0.0, 0.2233], ["Ga", 0.6667, 0.3333, 0.2233], ["Ga", 0.8333, 0.6667, 0.2233], ["Ga", 0.8333, 0.1667, 0.2233], ["N", 0.1667, 0.6667, 0.237], ["N", 0.3333, 1.0, 0.237], ["N", 0.1667, 0.1667, 0.237], ["N", 0.3333, 0.5, 0.237], ["N", 0.5, 0.8333, 0.237], ["N", 0.5, 0.3333, 0.237], ["N", 0.6667, 0.6667, 0.237], ["N", 0.8333, 1.0, 0.237], ["N", 0.6667, 0.1667, 0.237], ["N", 0.8333, 0.5, 0.237], ["N", 0.0, 0.8333, 0.237], ["N", 1.0, 0.3333, 0.237], ["H", 0.3333, 1.0, 0.259], ["H", 0.1667, 0.1667, 0.259], ["H", 0.3333, 0.5, 0.259], ["H", 0.5, 0.8333, 0.259], ["H", 0.6667, 0.6667, 0.259], ["H", 0.6667, 0.1667, 0.259], ["H", 0.8333, 0.5, 0.259], ["H", 0.0, 0.8333, 0.259], ["H", 1.0, 0.3333, 0.259], ["O", 0.7907, 0.308, 0.798], ["O", 0.1791, 0.8666, 0.9623], ["O", 0.7083, 0.4943, 0.6903], ["Ta", 0.5943, 0.0791, 0.7268], ["O", 0.3573, 0.1211, 0.8549], ["O", 0.4848, 0.6833, 0.6875], ["O", 0.4755, 0.1318, 0.7025], ["O", 0.4819, 0.466, 0.9621], ["O", 0.1544, 0.4926, 0.6874], ["O", 0.1992, 0.1314, 0.7412], ["O", 0.869, 0.0098, 0.9104], ["Ta", 0.8347, 0.4762, 0.6678], ["O", 0.7098, 0.8591, 0.9603], ["O", 0.6423, 0.6512, 0.7242], ["Ta", 0.1094, 0.2434, 0.8236], ["O", 0.8532, 0.5959, 0.748], ["Ta", 0.5571, 0.5585, 0.8879], ["Ta", 0.7513, 0.9867, 0.8247], ["O", 0.7147, 0.3567, 0.6402], ["O", 0.9777, 0.2965, 0.8457], ["O", 0.017, 0.6621, 0.6844], ["O", 0.1555, 0.3365, 0.6434], ["Ta", 0.1776, 0.6492, 0.6692], ["O", 0.511, 0.3684, 0.8994], ["O", 0.8816, 0.3533, 0.686], ["Ta", 0.5126, 0.8381, 0.6677], ["O", 0.0331, 0.8433, 0.7416], ["O", 0.3114, 0.7174, 0.8625], ["O", 0.0345, 0.5129, 0.9605], ["Ta", 0.836, 0.8368, 0.9364], ["O", 0.7264, 0.8114, 0.8313], ["O", 0.7598, 0.7378, 0.7806], ["Ta", 0.7558, 0.4115, 0.7678], ["O", 0.9239, 0.0817, 0.8086], ["O", 0.0096, 0.874, 0.9152], ["Zr", 0.5392, 0.5295, 0.6865], ["O", 0.8121, 0.3673, 0.9173], ["O", 0.8762, 0.1858, 0.6434], ["Ta", 0.8073, 0.7528, 0.7418], ["O", 0.7178, 0.4967, 0.7999], ["Ta", 0.227, 0.9937, 0.8257], ["O", 0.0819, 0.3502, 0.7956], ["Zr", 0.344, 0.0182, 0.6672], ["O", 0.7638, 0.0612, 0.8615], ["O", 0.5666, 0.92, 0.7492], ["O", 0.2519, 0.7824, 0.763], ["Ta", 0.3564, 0.611, 0.8337], ["O", 0.9424, 0.5319, 0.8443], ["O", 0.0631, 0.1261, 0.8612], ["O", 0.5288, 0.0316, 0.961], ["O", 0.9851, 0.9527, 0.6408], ["O", 0.1982, 0.1375, 0.8112], ["Ta", 0.1685, 0.9895, 0.9369], ["O", 0.5703, 0.3529, 0.7567], ["O", 0.6406, 0.321, 0.9632], ["Ta", 0.1226, 0.6697, 0.8597], ["O", 0.1686, 0.8387, 0.6434], ["O", 0.0247, 0.1639, 0.696], ["O", 0.4776, 0.9802, 0.6427], ["O", 0.3658, 0.9851, 0.8071], ["O", 0.6428, 0.8483, 0.6413], ["Ta", 0.9365, 0.146, 0.8834], ["Ta", 0.4451, 0.9024, 0.7801], ["Ta", 0.9957, 0.4479, 0.9232], ["O", 0.2614, 0.41, 0.8394], ["O", 0.0225, 0.5185, 0.6413], ["O", 0.6209, 0.9936, 0.6935], ["O", 0.0847, 0.8369, 0.8003], ["O", 0.3092, 0.1709, 0.9609], ["O", 0.8829, 0.9582, 0.7409], ["O", 0.1896, 0.3518, 0.96], ["Ta", 0.067, 0.733, 0.7679], ["O", 0.8223, 0.1999, 0.959], ["Ta", 0.3315, 0.3551, 0.9383], ["O", 0.6964, 0.697, 0.9098], ["Ta", 0.9677, 0.4171, 0.8157], ["O", 0.1632, 0.5829, 0.8251], ["O", 0.1409, 0.8461, 0.8545], ["Ta", 0.667, 0.6224, 0.8157], ["O", 0.3307, 0.6903, 0.6416], ["O", 0.8624, 0.6596, 0.6425], ["O", 0.5682, 0.1567, 0.9048], ["O", 0.8932, 0.8334, 0.6968], ["Ta", 0.0436, 0.0261, 0.7177], ["Ta", 0.0138, 0.2947, 0.6701], ["O", 0.2537, 0.187, 0.9116], ["O", 0.4897, 0.6483, 0.8634], ["Ta", 0.6611, 0.1938, 0.9419], ["O", 0.0087, 0.9956, 0.9604], ["O", 0.4127, 0.7465, 0.8032], ["O", 0.1561, 0.9806, 0.6892], ["O", 0.7344, 0.2504, 0.741], ["O", 0.324, 0.8195, 0.6867], ["O", 0.9832, 0.5391, 0.781], ["O", 0.3477, 0.1534, 0.6416], ["O", 0.3004, 0.9875, 0.9104], ["O", 0.4843, 0.561, 0.8093], ["O", 0.6601, 0.5558, 0.8545], ["Ta", 0.9942, 0.8254, 0.6649], ["Zr", 0.4058, 0.2237, 0.7328], ["O", 0.3793, 0.4948, 0.9103], ["O", 0.0317, 0.3117, 0.9067], ["O", 0.4029, 0.3547, 0.7057], ["O", 0.0766, 0.6032, 0.8984], ["O", 0.6184, 0.0025, 0.8034], ["Ta", 0.4084, 0.1657, 0.893], ["O", 0.8412, 0.7034, 0.9606], ["O", 0.5198, 0.509, 0.6448], ["O", 0.4513, 0.0614, 0.7543]]}, "structure_after_r2scan": {"lattice_angstrom": [[9.567, 5.524, 0.0], [-9.567, 5.524, 0.0], [0.0, 0.0, 46.528]], "sites_fractional": [["Ga", 0.0017, 0.5001, 0.6011], ["Ga", 0.1677, 0.833, 0.6021], ["Ga", 0.999, 0.9964, 0.6024], ["Ga", 0.1664, 0.333, 0.604], ["Ga", 0.3339, 0.6662, 0.6017], ["Ga", 0.335, 0.1668, 0.603], ["Ga", 0.5024, 0.4994, 0.6058], ["Ga", 0.6665, 0.8338, 0.6026], ["Ga", 0.4984, 0.9967, 0.603], ["Ga", 0.6685, 0.3321, 0.6018], ["Ga", 0.8342, 0.6631, 0.602], ["Ga", 0.8366, 0.1672, 0.6043], ["N", 0.1681, 0.6676, 0.5884], ["N", 0.3336, 0.999, 0.5888], ["N", 0.1663, 0.1657, 0.5901], ["N", 0.3352, 0.4985, 0.5903], ["N", 0.4997, 0.8322, 0.5884], ["N", 0.5016, 0.3339, 0.5897], ["N", 0.6682, 0.6666, 0.5902], ["N", 0.8342, 0.0001, 0.5896], ["N", 0.6674, 0.1627, 0.59], ["N", 0.835, 0.4992, 0.5879], ["N", 0.0006, 0.8305, 0.5885], ["N", 0.001, 0.3329, 0.5889], ["Ga", 0.167, 0.6671, 0.5469], ["Ga", 0.3335, 0.9999, 0.5472], ["Ga", 0.1667, 0.1668, 0.5478], ["Ga", 0.3338, 0.4994, 0.548], ["Ga", 0.4999, 0.8335, 0.547], ["Ga", 0.5001, 0.3339, 0.5477], ["Ga", 0.6664, 0.6663, 0.5478], ["Ga", 0.8334, 0.0003, 0.5476], ["Ga", 0.6669, 0.1657, 0.5477], ["Ga", 0.8337, 0.5002, 0.5467], ["Ga", 0.0001, 0.8328, 0.547], ["Ga", 0.0001, 0.3329, 0.5473], ["N", 0.0, 0.5, 0.5335], ["N", 0.1667, 0.8333, 0.5335], ["N", 0.0, 0.0, 0.5335], ["N", 0.1667, 0.3333, 0.5335], ["N", 0.3333, 0.6667, 0.5335], ["N", 0.3333, 0.1667, 0.5335], ["N", 0.5, 0.5, 0.5335], ["N", 0.6667, 0.8333, 0.5335], ["N", 0.5, 0.0, 0.5335], ["N", 0.6667, 0.3333, 0.5335], ["N", 0.8333, 0.6667, 0.5335], ["N", 0.8333, 0.1667, 0.5335], ["Ga", 0.0, 0.5, 0.4914], ["Ga", 0.1667, 0.8333, 0.4914], ["Ga", 0.0, 0.0, 0.4914], ["Ga", 0.1667, 0.3333, 0.4914], ["Ga", 0.3333, 0.6667, 0.4914], ["Ga", 0.3333, 0.1667, 0.4914], ["Ga", 0.5, 0.5, 0.4914], ["Ga", 0.6667, 0.8333, 0.4914], ["Ga", 0.5, 0.0, 0.4914], ["Ga", 0.6667, 0.3333, 0.4914], ["Ga", 0.8333, 0.6667, 0.4914], ["Ga", 0.8333, 0.1667, 0.4914], ["N", 0.1667, 0.6667, 0.4776], ["N", 0.3333, 1.0, 0.4776], ["N", 0.1667, 0.1667, 0.4776], ["N", 0.3333, 0.5, 0.4776], ["N", 0.5, 0.8333, 0.4776], ["N", 0.5, 0.3333, 0.4776], ["N", 0.6667, 0.6667, 0.4776], ["N", 0.8333, 1.0, 0.4776], ["N", 0.6667, 0.1667, 0.4776], ["N", 0.8333, 0.5, 0.4776], ["N", 0.0, 0.8333, 0.4776], ["N", 1.0, 0.3333, 0.4776], ["Ga", 0.1667, 0.6667, 0.4356], ["Ga", 0.3333, 1.0, 0.4356], ["Ga", 0.1667, 0.1667, 0.4356], ["Ga", 0.3333, 0.5, 0.4356], ["Ga", 0.5, 0.8333, 0.4356], ["Ga", 0.5, 0.3333, 0.4356], ["Ga", 0.6667, 0.6667, 0.4356], ["Ga", 0.8333, 1.0, 0.4356], ["Ga", 0.6667, 0.1667, 0.4356], ["Ga", 0.8333, 0.5, 0.4356], ["Ga", 0.0, 0.8333, 0.4356], ["Ga", 1.0, 0.3333, 0.4356], ["N", 0.0, 0.5, 0.4218], ["N", 0.1667, 0.8333, 0.4218], ["N", 0.0, 0.0, 0.4218], ["N", 0.1667, 0.3333, 0.4218], ["N", 0.3333, 0.6667, 0.4218], ["N", 0.3333, 0.1667, 0.4218], ["N", 0.5, 0.5, 0.4218], ["N", 0.6667, 0.8333, 0.4218], ["N", 0.5, 0.0, 0.4218], ["N", 0.6667, 0.3333, 0.4218], ["N", 0.8333, 0.6667, 0.4218], ["N", 0.8333, 0.1667, 0.4218], ["Ga", 0.0, 0.5, 0.3797], ["Ga", 0.1667, 0.8333, 0.3797], ["Ga", 0.0, 0.0, 0.3797], ["Ga", 0.1667, 0.3333, 0.3797], ["Ga", 0.3333, 0.6667, 0.3797], ["Ga", 0.3333, 0.1667, 0.3797], ["Ga", 0.5, 0.5, 0.3797], ["Ga", 0.6667, 0.8333, 0.3797], ["Ga", 0.5, 0.0, 0.3797], ["Ga", 0.6667, 0.3333, 0.3797], ["Ga", 0.8333, 0.6667, 0.3797], ["Ga", 0.8333, 0.1667, 0.3797], ["N", 0.1667, 0.6667, 0.366], ["N", 0.3333, 1.0, 0.366], ["N", 0.1667, 0.1667, 0.366], ["N", 0.3333, 0.5, 0.366], ["N", 0.5, 0.8333, 0.366], ["N", 0.5, 0.3333, 0.366], ["N", 0.6667, 0.6667, 0.366], ["N", 0.8333, 1.0, 0.366], ["N", 0.6667, 0.1667, 0.366], ["N", 0.8333, 0.5, 0.366], ["N", 0.0, 0.8333, 0.366], ["N", 1.0, 0.3333, 0.366], ["H", 0.3333, 1.0, 0.3441], ["H", 0.1667, 0.1667, 0.3441], ["H", 0.3333, 0.5, 0.3441], ["H", 0.5, 0.8333, 0.3441], ["H", 0.6667, 0.6667, 0.3441], ["H", 0.6667, 0.1667, 0.3441], ["H", 0.8333, 0.5, 0.3441], ["H", 0.0, 0.8333, 0.3441], ["H", 1.0, 0.3333, 0.3441], ["Ga", 0.9993, 0.4999, 0.9993], ["Ga", 0.1656, 0.8368, 0.0011], ["Ga", 0.9991, 0.0006, 0.9988], ["Ga", 0.1625, 0.3326, 0.0001], ["Ga", 0.3326, 0.6678, 0.0068], ["Ga", 0.3312, 0.1666, 0.0003], ["Ga", 0.4994, 0.4973, 0.0009], ["Ga", 0.6704, 0.8351, 0.9985], ["Ga", 0.5011, 0.0032, 1.0], ["Ga", 0.6623, 0.3335, 0.0016], ["Ga", 0.8331, 0.669, 0.9992], ["Ga", 0.8322, 0.1706, 0.9977], ["N", 0.1653, 0.6682, 0.0139], ["N", 0.3352, 0.0019, 0.0141], ["N", 0.164, 0.1677, 0.0139], ["N", 0.3312, 0.4999, 0.014], ["N", 0.502, 0.8348, 0.0129], ["N", 0.4965, 0.3314, 0.0152], ["N", 0.6639, 0.6658, 0.0135], ["N", 0.8339, 0.005, 0.0127], ["N", 0.6681, 0.1688, 0.0144], ["N", 0.8332, 0.5015, 0.0128], ["N", 0.9983, 0.8345, 0.0144], ["N", 0.9984, 0.334, 0.0134], ["Ga", 0.1646, 0.6668, 0.0564], ["Ga", 0.3341, 0.001, 0.0558], ["Ga", 0.1657, 0.166, 0.0555], ["Ga", 0.3329, 0.498, 0.0565], ["Ga", 0.5027, 0.8356, 0.056], ["Ga", 0.4994, 0.3324, 0.0564], ["Ga", 0.6668, 0.6669, 0.0554], ["Ga", 0.8343, 0.0018, 0.0548], ["Ga", 0.6679, 0.1672, 0.0558], ["Ga", 0.8333, 0.5006, 0.0553], ["Ga", 0.9991, 0.8338, 0.0557], ["Ga", 0.999, 0.3325, 0.0553], ["N", 0.0, 0.5, 0.0696], ["N", 0.1667, 0.8333, 0.0696], ["N", 0.0, 0.0, 0.0696], ["N", 0.1667, 0.3333, 0.0696], ["N", 0.3333, 0.6667, 0.0696], ["N", 0.3333, 0.1667, 0.0696], ["N", 0.5, 0.5, 0.0696], ["N", 0.6667, 0.8333, 0.0696], ["N", 0.5, 0.0, 0.0696], ["N", 0.6667, 0.3333, 0.0696], ["N", 0.8333, 0.6667, 0.0696], ["N", 0.8333, 0.1667, 0.0696], ["Ga", 0.0, 0.5, 0.1116], ["Ga", 0.1667, 0.8333, 0.1116], ["Ga", 0.0, 0.0, 0.1116], ["Ga", 0.1667, 0.3333, 0.1116], ["Ga", 0.3333, 0.6667, 0.1116], ["Ga", 0.3333, 0.1667, 0.1116], ["Ga", 0.5, 0.5, 0.1116], ["Ga", 0.6667, 0.8333, 0.1116], ["Ga", 0.5, 0.0, 0.1116], ["Ga", 0.6667, 0.3333, 0.1116], ["Ga", 0.8333, 0.6667, 0.1116], ["Ga", 0.8333, 0.1667, 0.1116], ["N", 0.1667, 0.6667, 0.1254], ["N", 0.3333, 1.0, 0.1254], ["N", 0.1667, 0.1667, 0.1254], ["N", 0.3333, 0.5, 0.1254], ["N", 0.5, 0.8333, 0.1254], ["N", 0.5, 0.3333, 0.1254], ["N", 0.6667, 0.6667, 0.1254], ["N", 0.8333, 1.0, 0.1254], ["N", 0.6667, 0.1667, 0.1254], ["N", 0.8333, 0.5, 0.1254], ["N", 0.0, 0.8333, 0.1254], ["N", 1.0, 0.3333, 0.1254], ["Ga", 0.1667, 0.6667, 0.1675], ["Ga", 0.3333, 1.0, 0.1675], ["Ga", 0.1667, 0.1667, 0.1675], ["Ga", 0.3333, 0.5, 0.1675], ["Ga", 0.5, 0.8333, 0.1675], ["Ga", 0.5, 0.3333, 0.1675], ["Ga", 0.6667, 0.6667, 0.1675], ["Ga", 0.8333, 1.0, 0.1675], ["Ga", 0.6667, 0.1667, 0.1675], ["Ga", 0.8333, 0.5, 0.1675], ["Ga", 0.0, 0.8333, 0.1675], ["Ga", 1.0, 0.3333, 0.1675], ["N", 0.0, 0.5, 0.1812], ["N", 0.1667, 0.8333, 0.1812], ["N", 0.0, 0.0, 0.1812], ["N", 0.1667, 0.3333, 0.1812], ["N", 0.3333, 0.6667, 0.1812], ["N", 0.3333, 0.1667, 0.1812], ["N", 0.5, 0.5, 0.1812], ["N", 0.6667, 0.8333, 0.1812], ["N", 0.5, 0.0, 0.1812], ["N", 0.6667, 0.3333, 0.1812], ["N", 0.8333, 0.6667, 0.1812], ["N", 0.8333, 0.1667, 0.1812], ["Ga", 0.0, 0.5, 0.2233], ["Ga", 0.1667, 0.8333, 0.2233], ["Ga", 0.0, 0.0, 0.2233], ["Ga", 0.1667, 0.3333, 0.2233], ["Ga", 0.3333, 0.6667, 0.2233], ["Ga", 0.3333, 0.1667, 0.2233], ["Ga", 0.5, 0.5, 0.2233], ["Ga", 0.6667, 0.8333, 0.2233], ["Ga", 0.5, 0.0, 0.2233], ["Ga", 0.6667, 0.3333, 0.2233], ["Ga", 0.8333, 0.6667, 0.2233], ["Ga", 0.8333, 0.1667, 0.2233], ["N", 0.1667, 0.6667, 0.237], ["N", 0.3333, 1.0, 0.237], ["N", 0.1667, 0.1667, 0.237], ["N", 0.3333, 0.5, 0.237], ["N", 0.5, 0.8333, 0.237], ["N", 0.5, 0.3333, 0.237], ["N", 0.6667, 0.6667, 0.237], ["N", 0.8333, 1.0, 0.237], ["N", 0.6667, 0.1667, 0.237], ["N", 0.8333, 0.5, 0.237], ["N", 0.0, 0.8333, 0.237], ["N", 1.0, 0.3333, 0.237], ["H", 0.3333, 1.0, 0.259], ["H", 0.1667, 0.1667, 0.259], ["H", 0.3333, 0.5, 0.259], ["H", 0.5, 0.8333, 0.259], ["H", 0.6667, 0.6667, 0.259], ["H", 0.6667, 0.1667, 0.259], ["H", 0.8333, 0.5, 0.259], ["H", 0.0, 0.8333, 0.259], ["H", 1.0, 0.3333, 0.259], ["O", 0.7597, 0.2826, 0.7995], ["O", 0.1723, 0.8559, 0.9625], ["O", 0.6999, 0.4842, 0.6899], ["Ta", 0.5775, 0.0613, 0.7271], ["O", 0.3293, 0.0846, 0.8538], ["O", 0.4765, 0.6719, 0.6867], ["O", 0.4645, 0.1188, 0.7025], ["O", 0.4612, 0.448, 0.9633], ["O", 0.1496, 0.4854, 0.6873], ["O", 0.1825, 0.1198, 0.7415], ["O", 0.8468, 0.9807, 0.9096], ["Ta", 0.8291, 0.4698, 0.6677], ["O", 0.6986, 0.8443, 0.9601], ["O", 0.6289, 0.6374, 0.7238], ["Ta", 0.0742, 0.2064, 0.8226], ["O", 0.8342, 0.5771, 0.7482], ["Ta", 0.5473, 0.5349, 0.8859], ["Ta", 0.7093, 0.969, 0.8255], ["O", 0.7114, 0.3511, 0.6398], ["O", 0.952, 0.267, 0.8462], ["O", 0.0102, 0.6538, 0.6843], ["O", 0.1501, 0.3305, 0.6433], ["Ta", 0.1713, 0.6411, 0.6691], ["O", 0.5043, 0.3446, 0.8896], ["O", 0.8771, 0.3474, 0.6858], ["Ta", 0.5053, 0.8278, 0.6674], ["O", 0.0149, 0.8259, 0.7421], ["O", 0.3004, 0.6978, 0.8587], ["O", 0.0246, 0.5051, 0.9606], ["Ta", 0.8189, 0.8155, 0.9355], ["O", 0.6694, 0.7885, 0.8293], ["O", 0.7456, 0.7253, 0.7803], ["Ta", 0.735, 0.3901, 0.7684], ["O", 0.8813, 0.0515, 0.809], ["O", 0.9952, 0.8526, 0.9156], ["Zr", 0.5281, 0.5147, 0.6862], ["O", 0.8048, 0.3459, 0.9153], ["O", 0.8711, 0.18, 0.6433], ["Ta", 0.7935, 0.7407, 0.7415], ["O", 0.7007, 0.4823, 0.7996], ["Ta", 0.1903, 0.9538, 0.8259], ["O", 0.0442, 0.3127, 0.7948], ["Zr", 0.3368, 0.0109, 0.667], ["O", 0.731, 0.0396, 0.8632], ["O", 0.5449, 0.8984, 0.7493], ["O", 0.2228, 0.7533, 0.7614], ["Ta", 0.3328, 0.5771, 0.8309], ["O", 0.9244, 0.5048, 0.8452], ["O", 0.032, 0.0911, 0.8607], ["O", 0.533, 0.0244, 0.9613], ["O", 0.9798, 0.946, 0.6407], ["O", 0.1542, 0.0921, 0.8107], ["Ta", 0.1557, 0.9721, 0.9364], ["O", 0.5506, 0.3337, 0.7571], ["O", 0.6308, 0.3127, 0.9622], ["Ta", 0.1077, 0.6374, 0.8604], ["O", 0.1627, 0.832, 0.6433], ["O", 0.0162, 0.1534, 0.6955], ["O", 0.4714, 0.9737, 0.6427], ["O", 0.3238, 0.9473, 0.8053], ["O", 0.6372, 0.8416, 0.6412], ["Ta", 0.911, 0.1195, 0.8827], ["Ta", 0.4145, 0.8729, 0.7787], ["Ta", 0.9846, 0.4129, 0.9254], ["O", 0.2333, 0.3735, 0.8358], ["O", 0.0188, 0.5144, 0.6409], ["O", 0.611, 0.9808, 0.694], ["O", 0.0473, 0.7946, 0.8011], ["O", 0.2979, 0.1575, 0.9613], ["O", 0.8674, 0.945, 0.74], ["O", 0.1679, 0.3408, 0.9598], ["Ta", 0.0382, 0.7034, 0.7673], ["O", 0.8262, 0.2065, 0.9582], ["Ta", 0.311, 0.3332, 0.9401], ["O", 0.6796, 0.6735, 0.9103], ["Ta", 0.9401, 0.3879, 0.816], ["O", 0.1397, 0.5473, 0.8249], ["O", 0.1148, 0.8096, 0.8556], ["Ta", 0.6485, 0.6086, 0.8143], ["O", 0.325, 0.6834, 0.6414], ["O", 0.858, 0.6525, 0.6422], ["O", 0.5513, 0.1382, 0.9055], ["O", 0.8822, 0.8204, 0.6964], ["Ta", 0.0306, 0.0145, 0.7174], ["Ta", 0.0082, 0.2874, 0.67], ["O", 0.249, 0.1708, 0.9115], ["O", 0.4536, 0.5989, 0.8626], ["Ta", 0.6541, 0.1872, 0.941], ["O", 0.0001, 0.9854, 0.9594], ["O", 0.3857, 0.7133, 0.8001], ["O", 0.1467, 0.9704, 0.6896], ["O", 0.7176, 0.2318, 0.7416], ["O", 0.3181, 0.8115, 0.6864], ["O", 0.9573, 0.5069, 0.7807], ["O", 0.3397, 0.1462, 0.6417], ["O", 0.282, 0.9637, 0.9094], ["O", 0.4628, 0.529, 0.8075], ["O", 0.6672, 0.5649, 0.8535], ["Ta", 0.9877, 0.8178, 0.6647], ["Zr", 0.3883, 0.2057, 0.733], ["O", 0.3725, 0.4631, 0.9106], ["O", 0.0185, 0.2773, 0.9072], ["O", 0.3934, 0.3368, 0.7049], ["O", 0.0732, 0.5611, 0.8987], ["O", 0.5754, 0.9833, 0.8043], ["Ta", 0.3911, 0.141, 0.8909], ["O", 0.8307, 0.6883, 0.9607], ["O", 0.5139, 0.5001, 0.6445], ["O", 0.4272, 0.0374, 0.7533]]}, "definitions": "The barrier for holes is the channel's valence edge less the insulator's, and that for electrons is the insulator's conduction edge less the channel's. By our own rule, the glass's valence edge passes over one filled level for every 20 anions, which in oxides usually puts it 0.2 to 0.7 eV under the highest, and with nitrogen can put it further. Its conduction edge passes over up to as many empty levels that are spread over fewer than ten atoms.", "run_times": ["r²SCAN and HSE06 on the channel's crystal (4 atoms): 11 s on 16 vCPUs (Intel Xeon).", "melt, quench and vibrations of the glass with PET-MAD, 6 runs (100 atoms): 765 to 1,054 s each on 4 vCPUs (Intel Xeon).", "r²SCAN relaxation of the glass in the DFT code, 6 runs (100 atoms): 142 to 385 s each on 16 vCPUs (AMD EPYC, Intel Xeon).", "levels of the glass in the DFT code, once with HSE06 and twice with dielectric-dependent PBE0, 6 runs (100 atoms): 244 to 753 s each on 16 vCPUs (AMD EPYC, Intel Xeon).", "melt and quench of the insulator on the channel with PET-MAD, 10 runs (277 atoms): 1,345 to 6,900 s each on 16 vCPUs (AMD EPYC).", "r²SCAN relaxation of the stack in the DFT code, 10 runs (367 atoms): 355 to 1,098 s each on 16 vCPUs (AMD EPYC, Intel Xeon)."]}